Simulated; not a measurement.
{"formula": "Sc6FeRh5", "space_group": "Immm", "property": "plasma frequency and Fermi velocity", "method": {"name": "r²SCAN", "program": "The DFT code and BoltzTraP2 26.3.1", "known_error": "In our tests on 28 metals, its plasma frequencies missed the measured ones by 13% in the median and were mostly too high, most of all in the magnets Fe and FeSn, at 1.7 and 2.6 times the measured."}, "notes": ["BoltzTraP2 interpolated the bands from 3312 irreducible k-points. The sums over the Fermi surface are at 300 K, without spin–orbit coupling. The plasma frequency is Drude's, unscreened. All electrons are taken to have one mean free path λ, which isn't calculated. Correlations that make electrons heavier are left out.", "These are the figures of the magnetic order that is given, and can change much with that order.", "The remaining notes are on the crystal's structure and ground state.", "r²SCAN puts the magnetic metals Cr, Fe and Co too low in energy beside many of their compounds, so one that has been made can seem unstable, most of all where that element is among its competing phases.", "r²SCAN can give a metal moments that are too large, or that the real one lacks, and can choose the wrong order."], "values": {"plasma_frequency_eV": 3.51, "rms_fermi_velocity_1e5_m_per_s": 5.52, "resistivity_times_mean_free_path_1e-16_ohm_m2": 23.5, "lowest_plasma_frequency_eV": 3.38, "highest_plasma_frequency_eV": 3.63, "resistivity_times_mean_free_path_along_best_axis_1e-16_ohm_m2": 21.5, "resistivity_times_mean_free_path_along_worst_axis_1e-16_ohm_m2": 25.9}, "structure": {"cell": {"a": 4.516, "b": 6.397, "c": 13.543}, "sites": [["Sc", "4g", 0, 0.2452, 0], ["Sc", "8l", 0, 0.2525, 0.3357], ["Fe", "2b", 0, 0.5, 0.5], ["Rh", "2c", 0.5, 0.5, 0], ["Rh", "4i", 0, 0, 0.1672], ["Rh", "4j", 0.5, 0, 0.3329]], "relaxed_in": "r²SCAN", "starting_structure": "a calculated one from the Alexandria database"}, "ground_state": {"method": "r²SCAN", "program": "dft", "energy_above_hull_meV_per_atom": 47, "magnetic_order": "antiferromagnetic"}, "notes_on_the_results": {"notes": ["The plasma frequency is 3.63 eV along b, 3.53 along a and 3.38 along c, with a root mean square of 3.51. On their own k-mesh, these sums have 0.25 states per eV and atom at the Fermi level.", "The resistivity times λ is 21.5 × 10⁻¹⁶ Ω m² along b, 23.5 along a and 25.9 along c, with a harmonic mean of 23.5."]}, "run_times": {"this_property": ["r²SCAN single point with band energies, 29 runs (24 atoms, 256 k-points, spin-polarised): from 96 s to 3.7 min (both of those: bands at 276 k-points) on 16 vCPUs (AMD EPYC), summing to 83 min.", "BoltzTraP2, band interpolation and Boltzmann transport, 4 runs (24 atoms): from 4 s (18 bands, 64 irreducible k-points) to 14 s (20 bands, 1,233 irreducible k-points) on 4 vCPUs (AMD EPYC), summing to 31 s.", "BoltzTraP2, band interpolation and Boltzmann transport (24 atoms, 20 bands, 3,312 irreducible k-points): 50 s on 32 vCPUs (AMD EPYC).", "Together these used 23 vCPU-hours."]}}